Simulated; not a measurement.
{"molecule": "Mo(CNMe)", "what": "The cross section and rate for the ionisation of (methyl isocyanide)molybdenum by electrons, with its polarisability, in the gas", "formula": "C2H3MoN", "ligands": {"CNMe": "methyl isocyanide"}, "about": "Each species is calculated as one molecule in vacuum, in its lowest form found. Molecules are chosen to fill series, and some have never been made.", "series": ["The ions of M(CNMe), in the gas", "The ions of MoL (L neutral), in the gas", "The ions of Mo(CO)ₙ(CNMe), in the gas"], "method": {"structure": "The lowest form found of the neutral, a quintet, from starts that the learned potential OrbMol-v2 proposed. It was relaxed in ωB97X-D3(BJ), in PySCF.", "cross_section": "The binary-encounter-Bethe (BEB) model of Kim and Rudd (Phys. Rev. A 50, 3954), a formula with no fitted constant, on the binding and kinetic energies of Hartree–Fock orbitals from PySCF 2.15.1. Those are in def2-TZVP. The level with the largest share (91%) of the orbital that ωB97X-D3(BJ)'s ion lacks is moved to ωB97M-V's vertical ionisation energy, as is any that lies above that, and the others keep Hartree–Fock's energies, which are often too deep. The rates depend strongly on those levels, so they're rougher than the peak. It's the total over all the ions that a collision gives, but leaves out excitation followed by autoionisation. Orbitals of like energies are listed together. Atoms beyond Ne have that basis uncontracted, and SBKJC core potentials, after Huo and Kim (Chem. Phys. Lett. 319, 576). Ionisation from those cores is left out.", "on_G₀W₀'s_levels": "The same sum, on ωB97X-D3(BJ)'s orbitals in that basis, with their binding energies from PySCF's G₀W₀ (density-fitted, by analytic continuation), and with no level moved. Each estimates a band of the photoelectron spectrum, without spin–orbit coupling, though beyond about 20 eV a real band often breaks up into satellites. Levels that DFT puts deeper than 40 eV only keep DFT's energies, and are marked so. A level's make-up is Löwdin's, in the free atoms' orbitals. Each spin has levels of its own, which only roughly stand for the ion's multiplets.", "dipole_and_polarisability": "ωB97M-V without its VV10 term, in PySCF, with all electrons in x2c-TZVPPall and diffuse functions. The polarisability is the electronic part alone, from the dipole in small static fields."}, "checks_against_measurements": ["On 1 measured peak cross section of a transition metal's compound, BEB on Hartree–Fock's levels is off by 0.30 Å² (2.0%), but that is too few to judge. BEB on G₀W₀'s levels is off by 9.7%.", "The rates, and the cross sections away from the peak, aren't checked.", "On 23 measured first photoelectron bands of transition metals' compounds (mostly closed shells), G₀W₀ is off by a mean of 0.25 eV (2.6%) and at most 0.7 eV, which passes the limit of 5% that was set beforehand. Their deeper levels aren't checked.", "On 16 measured polarisabilities (of hydrides, halides, three metallocenes and OsO4), ωB97M-V is off by a mean of 0.31 Å³ (3.6%), which passes the limit of 6% that was set beforehand, as do its trends. It had no case like this one, so this counts as unchecked."], "doubts": ["Some of these results are doubtful; see the notes after them."], "vertical_ionisation_energy_eV": {"ωB97M-V": 6.29, "PBE0-D3(BJ)": 6.49, "r²SCAN-D4": 6.54, "B2GP-PLYP-D3(BJ)": 6.3, "CCSD(T)": 6.41}, "Hartree–Fock_orbitals_[binding_eV,kinetic_eV,electrons]": [[7.0, 38.6, 1, "moved to the ionisation energy"], [7.5, 20.7, 1], [10.1, 51.3, 4], [11.1, 32.5, 1], [11.8, 42.0, 1], [12.1, 38.8, 1], [12.6, 38.8, 1], [14.2, 44.5, 1], [15.1, 43.9, 1], [15.5, 26.5, 1], [15.6, 29.5, 1], [16.1, 29.2, 2], [18.2, 43.7, 1], [19.0, 44.3, 1], [25.2, 40.7, 1], [25.8, 41.7, 1], [32.8, 54.5, 2], [44.8, 51.1, 2], [46.0, 49.5, 1], [52.4, 49.1, 3], [77.3, 33.0, 1], [82.8, 32.2, 1], [305.4, 435.9, 4], [422.8, 601.9, 2]], "BEB_cross_section_Å²": {"8 eV": 0.393, "10 eV": 1.07, "12 eV": 2.07, "15 eV": 3.74, "20 eV": 6.43, "30 eV": 9.88, "50 eV": 12.4, "70 eV": 12.8, "100 eV": 12.3, "200 eV": 9.67, "500 eV": 5.67, "1000 eV": 3.43}, "its_peak": {"eV": 68, "Å²": 12.8}, "BEB_rate_coefficient_for_Maxwellian_electrons_m³_per_s": {"kT = 2 eV": {"value": 1.3e-15, "with_the_methods'_highest_and_lowest_ionisation_energies": [1.2e-15, 1.3e-15]}, "kT = 3 eV": {"value": 6.4e-15, "with_the_methods'_highest_and_lowest_ionisation_energies": [6.1e-15, 6.4e-15]}, "kT = 5 eV": {"value": 2.8e-14, "with_the_methods'_highest_and_lowest_ionisation_energies": [2.7e-14, 2.8e-14]}, "kT = 10 eV": {"value": 1.1e-13, "with_the_methods'_highest_and_lowest_ionisation_energies": [1.1e-13, 1.1e-13]}}, "on_G₀W₀'s_levels": {"G₀W₀_levels_[binding_eV,kinetic_eV,electrons,make-up]": [[6.3, 40.9, 1, "40% Mo 4d, 32% C 2p"], [7.2, 24.2, 1, "59% Mo 5s, 35% Mo 4d"], [7.7, 49.7, 3, "92% Mo 4d"], [7.9, 50.4, 1, "82% Mo 4d"], [10.9, 36.2, 1, "48% C 2p, 37% N 2p"], [10.9, 41.4, 1, "41% N 2p, 31% C 2p"], [11.2, 40.9, 1, "39% N 2p, 36% C 2p"], [11.3, 37.1, 1, "41% C 2p, 33% N 2p"], [13.2, 45.1, 2, "42% C 2p, 20% C 2s"], [14.9, 29.0, 4, "52% C 2p, 25% H 1s"], [16.8, 44.3, 2, "30% C 2p, 25% N 2p"], [22.7, 42.8, 2, "44% C 2s, 26% H 1s"], [27.9, 55.2, 2, "46% N 2s, 26% C 2s"], [41.6, 50.7, 2, "100% Mo 4p", "DFT's"], [42.5, 49.4, 1, "97% Mo 4p", "DFT's"], [44.9, 49.6, 3, "99% Mo 4p", "DFT's"], [69.3, 33.1, 1, "98% Mo 4s", "DFT's"], [71.7, 32.8, 1, "98% Mo 4s", "DFT's"], [279.9, 435.5, 4, "99% C 1s", "DFT's"], [391.8, 601.3, 2, "99% N 1s", "DFT's"]], "BEB_cross_section_Å²": {"8 eV": 0.513, "10 eV": 1.91, "12 eV": 3.3, "15 eV": 5.4, "20 eV": 8.61, "30 eV": 12.4, "50 eV": 15.0, "70 eV": 15.3, "100 eV": 14.6, "200 eV": 11.3, "500 eV": 6.56, "1000 eV": 3.95}, "its_peak": {"eV": 64, "Å²": 15.3}, "BEB_rate_coefficient_for_Maxwellian_electrons_m³_per_s": {"kT = 2 eV": 2e-15, "kT = 3 eV": 9.5e-15, "kT = 5 eV": 3.9e-14, "kT = 10 eV": 1.4e-13}, "agreement": "Its first level, at 6.31 eV, is within 1% of ωB97M-V's vertical ionisation energy. Its peak is 20% above that on Hartree–Fock's levels, and its rate at kT = 3 eV is 48% above theirs."}, "in_ωB97M-V": {"dipole_moment_D": 2.84, "mean_polarisability_Å³": 16.6}, "atoms_in_ωB97X-D3(BJ)_Å": "Mo 0.000 0.000 0.000; C -0.397 1.812 -0.491; N -0.722 2.957 -0.770; C 0.122 3.914 -1.472; H -0.390 4.233 -2.383; H 1.100 3.494 -1.731; H 0.258 4.794 -0.841", "notes_on_the_results": {"doubts": ["The septet of Mo(CNMe) lies too close to its quintet to be sure of its spin.", "In the reference determinant of B2GP-PLYP-D3(BJ), Mo(CNMe) is a mixture of spins (⟨S²⟩ is 6.52, against 6.00 for a pure quintet), which makes B2GP-PLYP-D3(BJ) less sure."]}, "run_times": ["ωB97X-D3(BJ) relaxations of a neutral species, with its vibrations, and its single points in four functionals and with spin–orbit coupling, and its ions at that structure, its Hartree–Fock orbitals and its dipole in small fields, in PySCF (7 atoms): 2,051 s on 4 vCPUs (AMD EPYC).", "ωB97X-D3(BJ) single points of a neutral and its cation, with the neutral's Hartree–Fock orbitals and G0W0 levels, in PySCF (7 atoms): 48 s on 4 vCPUs (Intel Xeon)."]}